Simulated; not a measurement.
{"formula": "MoCrC", "space_group": "P2_1/c", "property": "magnetocrystalline anisotropy and orbital moments", "method": {"name": "r²SCAN with spin–orbit coupling, in the projected form, by second variation, summed by tetrahedra, without the spins' canting", "program": "dft", "known_error": "On 20 ferromagnetic metals in our tests, given their measured structures and orders, it had the measured easy direction for 16 and the anisotropy constant within a factor of two for 10, but another order can reverse its sign. r²SCAN has no unique form for spins that can tilt. On 60 random magnets with small cells, in the DFT code but with smearing, older PAW data and coarser k-meshes, the spin–orbit part in its multicollinear form, which we trust less, differed from the projected form's by a median of 21%, and had the other sign for 6."}, "notes": ["The anisotropy is for 0 K, and includes the dipolar energy. We haven't tested the orbital moments against measurements.", "The remaining notes are on the crystal's structure and ground state.", "r²SCAN puts the magnetic metals Cr, Fe and Co too low in energy beside many of their compounds, so one that has been made can seem unstable, most of all where that element is among its competing phases.", "r²SCAN can give a metal moments that are too large, or that the real one lacks, and can choose the wrong order."], "values": {"anisotropy_constant_MJ_per_m3": 0.45, "anisotropy_energy_meV_per_magnetic_atom": 0.096, "easy_axis": "[2 0 −3]", "hard_axis": "[1 0 0.52]", "direction_is_clear_of_the_k_point_error": true, "orbital_moments_μB": {"spins along [2 0 −3]": {"Mo": -0.002, "Cr": 0.004}, "spins along b": {"Mo": 0.002, "Cr": -0.001}}}, "structure": {"cell": {"a": 4.638, "b": 5.109, "c": 7.344, "beta": 127.35}, "sites": [["Mo", "4e", 0.1201, 0.0777, 0.3819], ["Cr", "4e", 0.3677, 0.5747, 0.6175], ["C", "4e", 0.3796, 0.7511, 0.3731]], "relaxed_in": "r²SCAN", "starting_structure": "a calculated one from the Alexandria database"}, "ground_state": {"method": "r²SCAN", "program": "dft", "energy_above_hull_meV_per_atom": 66, "magnetic_order": "antiferromagnetic"}, "notes_on_the_results": {"notes": ["In the calculated order, spins are opposed in all of the Cr–Cr pairs at 2.76 Å and in all at 2.84 Å. The real crystal's pattern can be another.", "Spin–orbit coupling is added to the collinear state by second variation. In r²SCAN the spin moments within atomic spheres are Cr ±1.87, C ±0.04 μB.", "The easiest direction is [2 0 −3]. Spins along b cost 0.096 meV per magnetic atom more, and along [1 0 0.52], the hardest, 0.109. The barrier between the first two is K = 0.45 MJ/m³, to within about 0.04 from the k-points and how they are summed.", "In meV per magnetic atom, the energy along b less that along [2 0 −3] is made of +0.092 from spin–orbit coupling in second variation with smearing, +0.000 from removing the smearing and +0.005 from the dipolar fields between the atoms (without a sample's shape). Half the change in each element's spin–orbit energy is Mo +0.067, Cr +0.024, C +0.001. That splits what two elements cause together equally between them, and would add up to the first part if second order were exact.", "Orbital moments are means over a site's atoms, projected on orthogonalised (Löwdin) atomic orbitals, in second variation, and positive where parallel to the atom's spin.", "The dipolar part is summed over the spin density of the run without spin–orbit coupling. It leaves out each atom's field on itself, taking an atom to be all the points that lie nearest to it. With touching spheres as the atoms, it would be +0.000 meV per magnetic atom, in place of +0.005.", "In its projected form, r²SCAN sees the spin density only along the direction that is being tested, so a tilt of the spins away from that direction has no exchange field. Symmetry lets the spins cant when they lie along some of these directions. The projected form leaves out the energy of that canting, which can exceed the whole anisotropy, and reverse its sign.", "The finest k-mesh has 7,776 points. The directions' energies are summed on it by tetrahedra, which have no smearing but converge more slowly with the k-mesh. The density, the spin and orbital moments and the elements' shares have a Gaussian smearing of 0.1 eV. The PAW data and the cutoff, of 528 eV, are the defaults of the DFT code."]}, "run_times": {"this_property": ["r²SCAN single point (12 atoms, 288 k-points, spin-polarised): 34 s on 8 vCPUs (Intel Xeon).", "NumPy and SciPy, dipolar sum over the spin density: 4 s on 8 vCPUs (Intel Xeon).", "r²SCAN single point with force-theorem magnetic anisotropy, continued from the converged state, 2 runs (12 atoms, 288 k-points, spin-polarised): 5.9 min (2,304-point k-mesh for the non-self-consistent bands) and 15 min (7,776-point k-mesh for the non-self-consistent bands) on 8 vCPUs (Intel Xeon).", "Together these used 2.9 vCPU-hours."]}}